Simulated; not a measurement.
{"formula": "Ag2BeGeSe4", "space_group": "I-4", "property": "point defect", "of": {"defect": "N on Se's site"}, "method": {"name": "HSE06 supercell at one k-point, with the atoms held where r²SCAN left them after a search in PBEsol, and corrected for its size", "program": "VASP 6.6.1, with our DFT code for the band gap and the permittivities, our DFT code for the step to the valence-band top, and pydefect 0.10.1 for the correction", "known_error": "Only two deep acceptors' levels were checked, which were 0.06 and 0.13 eV deeper than measured. Any check of this hybrid's levels against measurement, here or in the notes, used r²SCAN's step from the supercell's highest filled level to the valence-band top. None was repeated with the hybrid's own step, which is used here. That step is calculated in our DFT code, and is taken to be the same in VASP."}, "notes": ["Charges from +1 to −1 were calculated, in a supercell of 48 atoms whose images lie 10.7 Å apart. There, at one mean-value k-point, away from Γ, VASP relaxed six defect structures with PBEsol, and then, with r²SCAN, the best at each charge that the defect held. A relaxation stops, often at its first step in the second functional, once it is predicted to gain under 4 meV more in the first or 8 meV in the second, and that gain is counted. One that runs out of steps may have up to 50 meV left. The size correction (after Kumagai and Oba) uses a static permittivity of 10.4 to 10.8 by axis.", "Only the nearest neighbours are listed, so longer bonds may be left out.", "The remaining notes are on the crystal's structure and ground state.", "r²SCAN puts Cu's and Ag's filled d levels too high, so such a compound's gap is typically 0.6 to 1.1 eV too narrow, and can close."], "caution": "Some of these results are doubtful; see the notes after them.", "structure": {"cell": {"a": 5.937, "c": 10.444}, "sites": [["Ag", "2a", 0, 0, 0], ["Ag", "2c", 0, 0.5, 0.25], ["Be", "2b", 0, 0, 0.5], ["Ge", "2d", 0, 0.5, 0.75], ["Se", "8g", 0.2022, 0.2414, 0.6183]], "relaxed_in": "r²SCAN", "starting_structure": "a calculated one from the Alexandria database"}, "values": {"host_band_gap_eV": 1.69, "stable_charges": [0, -1], "transition_levels": [{"charges": "0/-1", "above_valence_band_eV": null, "below_conduction_band_eV": null}]}, "ground_state": {"method": "r²SCAN", "program": "our DFT code", "energy_above_hull_meV_per_atom": 8, "magnetic_order": "none"}, "notes_on_the_results": {"notes": ["VASP then ran HSE06 on three of the defect's structures and on the perfect cell, with the atoms held. Those are the states that were stable in r²SCAN or might become so, and the hybrid hasn't tested any other charge. The valence-band top is the perfect cell's highest level, moved by HSE06's own step from its k-point to the true top, and the gap of 1.7 eV is HSE06's by our DFT code. The step from the perfect cell's highest filled level to the valence-band top is 0.22 eV, by two HSE06 runs in our DFT code on r²SCAN's structures: the perfect supercell at its one k-point, and the crystal's own cell on a k-mesh. Having only one k-point shifts that level, usually downwards through the exact exchange, and counting the step from it cancels that error.", "A carrier is widely spread in the hybrid. In so small a cell its exchange with itself and the size correction then make its level too deep, so that isn't settled. In our tests such acceptors came out 0.15 to 0.35 eV deeper than measured.", "As the Fermi level rises through the gap, the defect's charge goes from 0 to −1. (0/−1) isn't settled, and came out 0.09 eV above the valence-band top and 1.60 eV below the conduction-band bottom. No positive state was found to be stable in the gap (though the crossing (+1/0) lies only 0.22 eV inside the valence band).", "At a charge of −1, it has 1 Be at 1.61 Å, 1 Ge at 1.82 Å and 2 Ag at 2.26 to 2.31 Å, where Se had 1 Be at 2.24 Å, 1 Ge at 2.39 Å and 2 Ag at 2.65 Å, and lies 0.3 Å off the site. At a charge of 0, with one unpaired electron, it has 1 Be at 1.62 Å, 1 Ge at 1.82 Å and 2 Ag at 2.26 to 2.31 Å, where Se had 1 Be at 2.24 Å, 1 Ge at 2.39 Å and 2 Ag at 2.65 Å, and lies 0.3 Å off the site.", "At a charge of 0 a carrier has a wide orbital, which in so small a cell gains up to 0.12 eV too much by exchange with itself, so it may be bound that much less."]}, "run_times": {"this_property": ["Our DFT code, r²SCAN single point (8 atoms, 4×4×4 k-mesh): 5 s on 4 vCPUs (AMD EPYC 9R45).", "Our DFT code, HSE06 single point with band energies (8 atoms, 75 k-points, bands at 3 k-points): 54 s on 16 vCPUs (AMD EPYC).", "Our DFT code, r²SCAN single point with band energies (8 atoms, 5×5×5 k-mesh, bands at 4 k-points): 14 s on 4 vCPUs (AMD EPYC).", "Our DFT code, r²SCAN DFPT Γ-point phonons, permittivity and Born charges with their ground state (8 atoms, 128 k-points, 432-point k-mesh for the density and further k-points of its own for the field's response): 1.7 min on 16 vCPUs (Intel Xeon).", "pydefect, finite-size charge corrections, 9 runs: 2 to 3 s each on 4 vCPUs, summing to 23 s.", "Our DFT code, HSE06 single point of the perfect supercell for the step to the valence-band top (48 atoms, 1 k-point): 18 s on 16 vCPUs (Intel Xeon).", "Our DFT code, HSE06 single point with band edges for the step to the valence-band top (8 atoms, 125 k-points): 14 s on 16 vCPUs (Intel Xeon).", "Its runs, timed or not, include those on the perfect crystal, and the semilocal search for the defect's structures."]}}